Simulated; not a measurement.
{"fragment": "SiCl3F", "formula": "SiCl3F", "face": "NiSi(010)", "about": "Part of a network of reactions for the thermal atomic layer deposition of NiSi on itself. The slab was cut from the crystal at rev-vdW-DF2's lattice (a = 5.156, b = 3.364, c = 5.600 Å), and is 6.7 Å thick, with its lowest 40% of atoms held and Ni and Si outermost. In rev-vdW-DF2 its surface energy is 16% above that of the lowest face that was tried, (111), at chemical potentials midway between those of the film's equilibria with its two neighbouring solids. In rev-vdW-DF2's tests of this slab with Cl, CO and an adatom, a finer k-mesh than the energies' moved an energy of adsorption by up to 0.01 eV (0.9%), a wider cell (where the site was the same) by 0.05 eV (3.9%), and more held layers by 0.03 eV (2.3%), where the percentages are of those energies' mean size. Large adsorbates in the wide cell also shift the top atoms sideways, by up to 0.5 Å, which those tests don't cover. ", "method": "Plane-wave PAW DFT. rev-vdW-DF2 made the structures and vibrations, from starts that learned potentials proposed, and r²SCAN+rVV10, optB88-vdW and RPBE are single points on those structures. optB88-vdW is close kin to rev-vdW-DF2, so their agreement shows little, and RPBE has no dispersion, so it binds large fragments too weakly. A star marks what is adsorbed. Each fragment is alone in its cell on a clean face, where a film that grows is crowded and rough. Energies are electronic, with no zero-point energy unless they say so. The slab is Ni40Si40, with its lowest 32 atoms held, in a cell of 1.16 nm² by 25 Å, with a dipole correction. Its k-mesh is 2×2 shifted for structures and 3×3 shifted for energies, which are extrapolated from a Gaussian smearing of 0.2 eV. Each energy had a search for lower electronic states. rev-vdW-DF2's also tested for a magnet, and the other methods have spin only where it found one. Free molecules and solids were relaxed in rev-vdW-DF2 too, in cells and meshes of their own, and each method has one cutoff for them and the slab. Atoms count as bonded within 1.22 times the sum of their covalent radii plus 0.1 Å, and hollows of different stacking aren't told apart. Wavenumbers are with the slab held still, so by the reduced mass the stretch of a bond to one of its atoms is too low, by up to about half where that atom is much the lighter.", "search": "The learned potential PET-MAD relaxed 112 starts, which were made by bringing the free molecule down onto the face, so a form that lies behind a barrier isn't among them. It then tried 96 changes to the lowest. Another learned potential relaxed 144 more starts. DFT relaxed 5 of the proposed structures.", "known_errors": ["Against 9 binding energies of H, O and small molecules on Ru, Rh and Ir, derived from measurements, the mean absolute error was 0.33 eV (29% of the mean size) in rev-vdW-DF2, 0.49 (43%) in r²SCAN+rVV10, 0.33 (29%) in optB88-vdW and 0.29 (25%) in RPBE. In rev-vdW-DF2, all of them were too strong. RPBE's error is mostly that of NH₃ and two alkanes, which it binds too weakly or not at all. In rev-vdW-DF2, 7 differences between them of over 0.2 eV (0.61 on average) were 25% off, and 100% had the right sign. So rev-vdW-DF2 missed our pass mark (0.2 eV and 25%, with differences under 50% off and 85% right in sign). Trends between faces are barely tested. No measured case had a halogen, a precursor or a large ligand, or was on Mo or a compound.", "A random 75 early fragments were searched again, about three times as hard and from another seed. In rev-vdW-DF2 that found a state over 0.1 eV lower (3% of a mean formation energy) in 6 of them, by at most 0.8 eV. The larger ones among them had had about 50 to 65 starts on PET-MAD, where later ones have 112."], "adsorption_energy_eV": {"reaction": "SiCl3F(g) → SiCl3F*", "rev-vdW-DF2": -0.38, "r²SCAN+rVV10": -0.44, "optB88-vdW": -0.48, "RPBE": 0.26, "range": "0.74 eV, 190% of their mean size (0.10 eV without RPBE)", "signs": "differ, but only by RPBE's"}, "formation_energy_eV": {"reaction": "HF(g) + SiH4(g) + 3 HCl(g) → SiCl3F* + 4 H2(g)", "rev-vdW-DF2": -4.01, "r²SCAN+rVV10": -4.3, "optB88-vdW": -4.25, "RPBE": -2.95, "range": "1.35 eV, 35% of their mean size (0.29 eV without RPBE)", "signs": "agree"}, "desorption": {"about": "Whole, by detailed balance with an ideal gas, assuming that every collision sticks with no barrier, on 15 sites a nm². It may react sooner. The adsorbate's atoms vibrate harmonically on a rigid slab, with imaginary modes and those under 50 cm⁻¹ raised to that, which understates the entropy of what is loosely bound.", "°C": [200, 300, 400], "rev-vdW-DF2_zero_point_change_on_adsorbing_eV": 0.02, "free_energy_of_adsorption_at_10_Pa_eV": {"rev-vdW-DF2": [0.83, 1.07, 1.3], "r²SCAN+rVV10": [0.77, 1.01, 1.24], "optB88-vdW": [0.72, 0.96, 1.19]}, "log10_rate_constant_per_s": {"rev-vdW-DF2": [12.7, 13.2, 13.5], "r²SCAN+rVV10": [12.0, 12.6, 13.0], "optB88-vdW": [11.5, 12.2, 12.7], "range": [1.2, 1.0, 0.8]}, "unbound_at_this_structure_or_too_weakly_bound_for_a_rate_in": ["RPBE"]}, "in_rev-vdW-DF2": {"bonded": "no bond to the slab", "bonds_to_the_slab_Å": "none, and the nearest contact is 3.34 Å", "own_bonds_Å": {"F1–Si2": 1.59, "Si2–Cl3": 2.03, "Si2–Cl4": 2.03, "Si2–Cl5": 2.03}, "bader_charge_e": -0.05, "bader_charges_e": {"F1": -0.84, "Si2": 2.99, "Cl3": -0.74, "Cl4": -0.73, "Cl5": -0.74}, "work_function_eV": {"clean": 5.01, "with_it": 4.99}, "largest_move_of_a_slab_atom_Å": 0.04, "wavenumbers_cm-1": "5 15 20 33 36 37 152 153 216 260 260 432 590 597 899", "poses_and_their_eV_above_it_on_the_structures_mesh": [["no bond to the slab", 0.0], ["no bond to the slab", 0.06]], "structure_Å": "F1 0.00 0.00 5.51; Si2 0.14 -0.17 3.94; Cl3 0.44 1.67 3.13; Cl4 1.72 -1.38 3.57; Cl5 -1.58 -0.99 3.23"}, "run_times": ["a search for a fragment's poses with the learned potential PET-MAD (85 atoms): 613 s on 16 vCPUs (AMD EPYC).", "relaxations with a learned potential, and not DFT (85 atoms): 21 s on one shared H100.", "rev-vdW-DF2 relaxation of a slab, 6 runs (80 to 85 atoms): 40 to 420 s each on 16 vCPUs (AMD EPYC, Intel Xeon).", "rev-vdW-DF2 single point on a slab, with a search for lower electronic states, 3 runs (80 to 85 atoms): 38 to 545 s each on 16 vCPUs (AMD EPYC, Intel Xeon).", "r²SCAN+rVV10 single point on a slab, with a search for lower electronic states, 2 runs (80 to 85 atoms): 127 to 477 s each on 16 vCPUs (AMD EPYC, Intel Xeon).", "optB88-vdW single point on a slab, with a search for lower electronic states, 2 runs (80 to 85 atoms): 35 to 40 s each on 16 vCPUs (AMD EPYC).", "RPBE single point on a slab, with a search for lower electronic states, 2 runs (80 to 85 atoms): 28 to 66 s each on 16 vCPUs (AMD EPYC, Intel Xeon).", "rev-vdW-DF2 force constants of an adsorbate by finite differences in the DFT code (85 atoms): 389 s on 16 vCPUs (AMD EPYC)."]}